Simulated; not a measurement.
{"series": "Knocking Hf, kicked with any ligands of its own, off bare monoclinic HfO₂(-111), along the normal, after a modification (O replaced by 2 Cl)", "what_changes": "the coverage, and with it the site", "about": "These values are gathered from the members' own records, and the series may have further members that aren't given here. A pair of members is compared in the methods that have both. The methods disagree on it if two put it in opposite orders, each by more than any stated margin, and it's otherwise too close to tell if one is within that margin. Signs are counted likewise. A percentage is null where the mean size is within the margin. Agreement between methods doesn't show that they're right.", "quantities": [{"quantity": "the least kick that takes it off, in eV", "methods_and_checks": ["Molecular dynamics in r²SCAN in VASP, on few k-points, with each threshold found to within 3%. Where surfaces are compared, each has one site, chosen for its few bonds to the host, and beside a foreign atom if any is. It needn't be the easiest site. A group's atoms all get the same velocity, and the threshold for a recoil of just one of them could be quite different. A sample was searched again in other functionals. Three thresholds in r²SCAN were checked against electron-beam damage. A threshold's largest part is the energy to free an atom, which was checked by 24 elements' cohesive energies, without zero-point or spin–orbit terms. In r²SCAN those are a mean of 0.36 eV (6%) off, and the differences between elements 0.51 eV (25%), of which 94% have the right sign. The three thresholds meet the marks that were set beforehand, and those differences miss theirs, of 20%. Neither check has a surface of this sort, so it's unchecked."], "members": [{"member": "none: Hf from atom 96, with 6 bonds to O", "note": "HfO₂ leaves. Its own record lists doubts.", "r²SCAN": 16.9}, {"member": "1 in the cell, or 0.8 per nm²: Hf from atom 96, with 7 bonds to Cl and O", "note": "HfCl₂O leaves. Its own record lists doubts.", "r²SCAN": 24.9}, {"member": "4 in the cell, or 3.1 per nm²: Hf from atom 98, with 6 bonds to Cl and O", "note": "HfCl₂O leaves. It probably has to squeeze past another atom. Its own record lists doubts.", "r²SCAN": 21.6}, {"member": "7 in the cell, or 5.3 per nm²: HfCl₃ from atom 96, with 3 bonds to Cl", "note": "HfCl₄ leaves. Its own record lists doubts.", "r²SCAN": 1.62}]}, {"quantity": "the frozen removal energy, in eV", "methods_and_checks": ["In VASP, on few k-points. The energy to take the kicked atoms far away with every atom frozen, theirs and the slab's, as single points on the r²SCAN structure. The slab and the free atoms are each neutral, and each the lowest that a few starting spins led to. The other methods start from r²SCAN's electronic states, and only rVV10 has long-range dispersion. Nothing relaxes, so it's more than a desorption energy. It can't be measured."], "members": [{"member": "none: Hf from atom 96, with 6 bonds to O", "note": "Its own record lists doubts.", "r²SCAN": 24.62, "r²SCAN+rVV10": 24.94, "PBEsol": 24.7, "RPBE": 22.29, "HSE06": 24.69}, {"member": "1 in the cell, or 0.8 per nm²: Hf from atom 96, with 7 bonds to Cl and O", "note": "Its own record lists doubts.", "r²SCAN": 24.65, "r²SCAN+rVV10": 24.98, "PBEsol": 24.59, "RPBE": 22.16, "HSE06": 24.84}, {"member": "4 in the cell, or 3.1 per nm²: Hf from atom 98, with 6 bonds to Cl and O", "note": "Its own record lists doubts.", "r²SCAN": 23.28, "r²SCAN+rVV10": 23.62, "PBEsol": 23.25, "RPBE": 20.85, "HSE06": 23.5}, {"member": "7 in the cell, or 5.3 per nm²: HfCl₃ from atom 96, with 3 bonds to Cl", "note": "Its own record lists doubts.", "r²SCAN": 6.36, "r²SCAN+rVV10": 6.7, "PBEsol": 6.22, "RPBE": 5.26, "HSE06": 6.36}], "agreement": {"margin": 0.1, "all methods": {"on_each_member's_sign": {"agree": 4, "disagree": 0}, "on_each_pair's_order": {"agree": 5, "disagree": 1}}, "r²SCAN+rVV10 against r²SCAN": {"on_each_member's_sign": {"agree": 4, "disagree": 0}, "on_each_pair's_order": {"agree": 5, "disagree": 0, "too_close_to_tell": 1}, "mean_difference": 0.333, "mean_absolute_difference_as_percent_of_the_mean_size": 1.7, "mean_absolute_difference_in_changes_between_members_as_percent_of_their_mean_size": 0.1}, "PBEsol against r²SCAN": {"on_each_member's_sign": {"agree": 4, "disagree": 0}, "on_each_pair's_order": {"agree": 5, "disagree": 0, "too_close_to_tell": 1}, "mean_difference": -0.0375, "mean_absolute_difference_as_percent_of_the_mean_size": 0.4, "mean_absolute_difference_in_changes_between_members_as_percent_of_their_mean_size": 1.2}, "RPBE against r²SCAN": {"on_each_member's_sign": {"agree": 4, "disagree": 0}, "on_each_pair's_order": {"agree": 5, "disagree": 0, "too_close_to_tell": 1}, "mean_difference": -2.09, "mean_absolute_difference_as_percent_of_the_mean_size": 10.6, "mean_absolute_difference_in_changes_between_members_as_percent_of_their_mean_size": 7.6}, "HSE06 against r²SCAN": {"on_each_member's_sign": {"agree": 4, "disagree": 0}, "on_each_pair's_order": {"agree": 5, "disagree": 0, "too_close_to_tell": 1}, "mean_difference": 0.12, "mean_absolute_difference_as_percent_of_the_mean_size": 0.6, "mean_absolute_difference_in_changes_between_members_as_percent_of_their_mean_size": 1.4}}}]}